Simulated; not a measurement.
{"material": "monolayer MoSi₂N₄ on Cr(110)", "family": "contacts to monolayer semiconductors", "design": {"channel": "MoSi2N4", "contact": "Cr", "face": null}, "system": "monolayer MoSi₂N₄ on Cr(110)", "channel": "MoSi₂N₄", "contact": "Cr", "contact_structure": "bcc", "contact_face": "(110)", "method": "One unstrained sheet on a slab of the contact, relaxed in r²SCAN+rVV10 by our DFT code, with 0.1 eV of Gaussian smearing, from a structure that the learned potential PET-MAD had chosen and relaxed. The free sheet's HSE06 band edges, with spin–orbit shifts from r²SCAN in VASP, are placed by the electrostatic potential at the sheet's innermost atoms. The values are the cells' weighted mean.", "check_against_measurements": {"summary": "Against published spectra of 18 monolayers on clean conductors (such as those of Bruix et al.), hole barriers were 0.20 eV off (root mean square, and 0.64 at worst), and the change from one channel to another 0.13 eV off, while three monolayer transistors' electron barriers (Xing et al. and Liu et al.) were 0.16 to 0.63 eV under the calculated ones. The change from one contact to another is much less sure: in those spectra it was 0.23 eV off, no better than predicting no change (0.20), and in devices, mostly of thicker flakes that were calculated as one sheet, it was 0.34 eV off against 0.42, a gain that rests on one laboratory's series, with only 5 of 14 large calculated changes measured at half their size or more. One more measured contact gave no result, as its relaxation didn't settle. A later comparison, with one spectrum each of MoSSe, WSSe, PtTe₂, phosphorene, arsenene and PbI₂ (such as that of Sakano et al.), was worse: their hole barriers were 0.38 eV off (0.73 for phosphorene), and a change of channel 0.41 eV, against 0.73 for predicting none. Beyond those, only the dichalcogenides of Mo and W, PtSe₂, InSe and GaSe were compared. The other properties, the metallic compounds and most of the other contacts weren't.", "properties": {"electron barrier": {"bar": "missed, with an error of 0.23 eV in a change of contact in spectra, against 0.20 for predicting no change, though it met the bar in devices and, over all the spectra, for a change of channel", "least_change_taken_as_resolved": "0.45 eV"}, "hole barrier": {"bar": "missed, with an error of 0.23 eV in a change of contact in spectra, against 0.20 for predicting no change, though it met the bar in devices and, over all the spectra, for a change of channel", "least_change_taken_as_resolved": "0.45 eV"}}, "failed": {"a barrier's change between two contacts, against spectra": "an error in a change of 0.23 eV, against a bar of 0.40 and 0.20 for predicting no change, though it beat that against devices"}}, "limits": "This is an ideal, clean and static contact to an undoped sheet, unlike a metal that is evaporated straight onto one. The free sheet's edges are moved rigidly, which leaves out the contact's screening of the gap and the mixing of their states. Barriers read from transistors can be far lower. Only pure Fe, Co and Ni have spin, and no charge density wave is looked for, though a contact's free top layer can relax into one. The sheet can shift one thin slab's work function by up to about 0.3 eV.", "caution": "Some of these results are doubtful; see the notes after them.", "definitions": "The electron barrier is the sheet's conduction edge less the Fermi level, and the hole barrier the Fermi level less its valence edge. The spacing is between the two facing planes of atoms. The work of separation parts the two without letting either relax.", "free_sheet": {"structure": "MoSi₂N₄ type (α₁)", "lattice_A": [2.889, 2.889], "ionisation_energy_eV": 5.873, "electron_affinity_eV": 3.496}, "values": {"electron_barrier_eV": 0.013, "hole_barrier_eV": 2.364, "work_function_of_slab_underside_eV": 5.066, "vacuum_level_change_on_adding_sheet_eV": -1.578, "rigid_work_of_separation_J_per_m2": 0.901, "spacing_between_outer_planes_A": 2.2}, "cells": [{"contact_thickness": "5 planes", "contact_strains": [0.0235, -0.025], "area_A2": 50.61, "weight": 0.5, "values": {"electron_barrier_eV": 0.015, "hole_barrier_eV": 2.362, "work_function_of_slab_underside_eV": 5.061, "vacuum_level_change_on_adding_sheet_eV": -1.57, "rigid_work_of_separation_J_per_m2": 0.902, "spacing_between_outer_planes_A": 2.198}, "largest_force_eV_per_A": 0.017, "structure_from_learned_potential": {"cell_A": [[2.889, 0.0, 0.0], [-1.445, 17.515, 0.0], [0.0, 0.0, 31.172]], "symbols": ["Mo", "N", "Si", "N", "N", "Si", "N", "Mo", "N", "Si", "N", "N", "Si", "N", "Mo", "N", "Si", "N", "N", "Si", "N", "Mo", "N", "Si", "N", "N", "Si", "N", "Mo", "N", "Si", "N", "N", "Si", "N", "Mo", "N", "Si", "N", "N", "Si", "N", "Mo", "N", "Si", "N", "N", "Si", "N", "Cr", "Cr", "Cr", "Cr", "Cr", "Cr", "Cr", "Cr", "Cr", "Cr", "Cr", "Cr", "Cr", "Cr", "Cr", "Cr", "Cr", "Cr", "Cr", "Cr", "Cr", "Cr", "Cr", "Cr", "Cr", "Cr", "Cr", "Cr", "Cr", "Cr", "Cr", "Cr", "Cr", "Cr", "Cr", "Cr", "Cr", "Cr", "Cr", "Cr", "Cr", "Cr", "Cr", "Cr", "Cr"], "positions_A": [[2.128, 2.964, 20.674], [2.121, 4.634, 21.934], [2.137, 4.634, 23.67], [3.582, 3.8, 24.172], [2.1, 4.641, 19.415], [2.059, 4.628, 17.723], [3.494, 3.801, 17.214], [3.558, 5.47, 20.68], [3.572, 7.142, 21.929], [3.588, 7.139, 23.666], [5.032, 6.305, 24.17], [3.556, 7.147, 19.396], [3.556, 7.121, 17.712], [4.979, 6.287, 17.177], [2.13, 7.973, 20.671], [2.153, 9.642, 21.921], [2.158, 9.642, 23.66], [3.602, 8.809, 24.164], [2.152, 9.627, 19.38], [2.194, 9.629, 17.694], [3.622, 8.789, 17.109], [3.608, 10.471, 20.663], [3.625, 12.141, 21.921], [3.615, 12.142, 23.659], [5.059, 11.31, 24.162], [3.644, 12.139, 19.402], [3.698, 12.135, 17.709], [5.146, 11.305, 17.183], [2.192, 12.977, 20.666], [2.186, 14.646, 21.921], [2.17, 14.644, 23.658], [3.616, 13.811, 24.16], [2.209, 14.662, 19.39], [2.235, 14.637, 17.698], [3.699, 13.798, 17.198], [3.635, 15.481, 20.666], [3.611, 17.148, 21.922], [3.602, 17.146, 23.661], [5.049, 16.312, 24.162], [3.619, 17.147, 19.383], [3.595, 17.142, 17.703], [5.06, 16.312, 17.117], [2.161, 17.98, 20.668], [2.138, 19.646, 21.928], [2.143, 19.647, 23.666], [3.59, 18.813, 24.167], [2.13, 19.64, 19.396], [2.085, 19.647, 17.704], [3.536, 18.816, 17.144], [1.709, 1.935, 14.978], [0.085, -0.004, 14.932], [1.718, 5.863, 15.014], [0.326, 3.886, 15.052], [1.258, 9.733, 14.93], [0.099, 7.789, 14.922], [1.13, 13.639, 15.046], [-0.313, 11.659, 15.023], [-0.187, 15.571, 14.946], [0.0, 1.946, 13.018], [1.445, 0.0, 13.018], [0.0, 5.838, 13.018], [1.445, 3.892, 13.018], [0.0, 9.731, 13.018], [1.445, 7.785, 13.018], [0.0, 13.623, 13.018], [1.445, 11.677, 13.018], [1.445, 15.569, 13.018], [1.445, 1.946, 10.971], [0.0, 0.0, 10.971], [1.445, 5.838, 10.971], [0.0, 3.892, 10.971], [1.445, 9.731, 10.971], [0.0, 7.785, 10.971], [1.445, 13.623, 10.971], [0.0, 11.677, 10.971], [0.0, 15.569, 10.971], [0.0, 1.946, 8.944], [1.445, 0.0, 8.944], [0.0, 5.838, 8.944], [1.445, 3.892, 8.944], [0.0, 9.731, 8.944], [1.445, 7.785, 8.944], [0.0, 13.623, 8.944], [1.445, 11.677, 8.944], [1.445, 15.569, 8.944], [1.445, 1.946, 7.0], [0.0, 0.0, 7.0], [1.445, 5.838, 7.0], [0.0, 3.892, 7.0], [1.445, 9.731, 7.0], [0.0, 7.785, 7.0], [1.445, 13.623, 7.0], [0.0, 11.677, 7.0], [0.0, 15.569, 7.0]]}, "structure_after_dft": {"cell_A": [[2.889, 0.0, 0.0], [-1.445, 17.515, 0.0], [0.0, 0.0, 31.172]], "symbols": ["Mo", "N", "Si", "N", "N", "Si", "N", "Mo", "N", "Si", "N", "N", "Si", "N", "Mo", "N", "Si", "N", "N", "Si", "N", "Mo", "N", "Si", "N", "N", "Si", "N", "Mo", "N", "Si", "N", "N", "Si", "N", "Mo", "N", "Si", "N", "N", "Si", "N", "Mo", "N", "Si", "N", "N", "Si", "N", "Cr", "Cr", "Cr", "Cr", "Cr", "Cr", "Cr", "Cr", "Cr", "Cr", "Cr", "Cr", "Cr", "Cr", "Cr", "Cr", "Cr", "Cr", "Cr", "Cr", "Cr", "Cr", "Cr", "Cr", "Cr", "Cr", "Cr", "Cr", "Cr", "Cr", "Cr", "Cr", "Cr", "Cr", "Cr", "Cr", "Cr", "Cr", "Cr", "Cr", "Cr", "Cr", "Cr", "Cr", "Cr"], "positions_A": [[2.118, 2.955, 20.663], [2.113, 4.622, 21.904], [2.131, 4.623, 23.638], [3.575, 3.789, 24.136], [2.093, 4.623, 19.415], [2.043, 4.616, 17.674], [3.476, 3.775, 17.245], [3.553, 5.455, 20.661], [3.57, 7.125, 21.903], [3.585, 7.125, 23.637], [5.028, 6.291, 24.134], [3.558, 7.132, 19.414], [3.553, 7.113, 17.694], [4.977, 6.286, 17.216], [2.129, 7.958, 20.663], [2.157, 9.63, 21.897], [2.157, 9.628, 23.632], [3.6, 8.794, 24.13], [2.16, 9.614, 19.405], [2.204, 9.613, 17.691], [3.637, 8.783, 17.138], [3.611, 10.461, 20.652], [3.629, 12.129, 21.892], [3.614, 12.129, 23.627], [5.057, 11.296, 24.125], [3.648, 12.124, 19.405], [3.71, 12.122, 17.668], [5.161, 11.277, 17.213], [2.193, 12.964, 20.648], [2.186, 14.628, 21.896], [2.166, 14.63, 23.631], [3.612, 13.796, 24.126], [2.204, 14.646, 19.402], [2.237, 14.633, 17.662], [3.7, 13.791, 17.241], [3.631, 15.464, 20.658], [3.605, 17.132, 21.906], [3.596, 17.132, 23.641], [5.043, 16.296, 24.134], [3.609, 17.137, 19.419], [3.585, 17.134, 17.712], [5.048, 16.317, 17.163], [2.153, 17.969, 20.669], [2.128, 19.636, 21.907], [2.136, 19.635, 23.642], [3.582, 18.8, 24.138], [2.116, 19.628, 19.418], [2.061, 19.63, 17.694], [3.507, 18.798, 17.184], [1.684, 1.911, 14.998], [0.058, -0.016, 14.89], [1.705, 5.85, 15.059], [0.292, 3.876, 15.093], [1.281, 9.708, 14.926], [0.106, 7.787, 14.915], [1.156, 13.618, 15.098], [-0.29, 11.654, 15.055], [-0.211, 15.57, 14.979], [0.0, 1.946, 13.042], [1.445, 0.0, 13.042], [0.0, 5.838, 13.042], [1.445, 3.892, 13.042], [0.0, 9.731, 13.042], [1.445, 7.785, 13.042], [0.0, 13.623, 13.042], [1.445, 11.677, 13.042], [1.445, 15.569, 13.042], [1.445, 1.946, 11.026], [0.0, 0.0, 11.026], [1.445, 5.838, 11.026], [0.0, 3.892, 11.026], [1.445, 9.731, 11.026], [0.0, 7.785, 11.026], [1.445, 13.623, 11.026], [0.0, 11.677, 11.026], [0.0, 15.569, 11.026], [0.0, 1.946, 9.009], [1.445, 0.0, 9.009], [0.0, 5.838, 9.009], [1.445, 3.892, 9.009], [0.0, 9.731, 9.009], [1.445, 7.785, 9.009], [0.0, 13.623, 9.009], [1.445, 11.677, 9.009], [1.445, 15.569, 9.009], [1.445, 1.946, 7.073], [0.0, 0.0, 7.073], [1.445, 5.838, 7.073], [0.0, 3.892, 7.073], [1.445, 9.731, 7.073], [0.0, 7.785, 7.073], [1.445, 13.623, 7.073], [0.0, 11.677, 7.073], [0.0, 15.569, 7.073]]}}, {"contact_thickness": "6 planes", "contact_strains": [0.0235, -0.025], "area_A2": 50.61, "weight": 0.5, "values": {"electron_barrier_eV": 0.011, "hole_barrier_eV": 2.366, "work_function_of_slab_underside_eV": 5.071, "vacuum_level_change_on_adding_sheet_eV": -1.586, "rigid_work_of_separation_J_per_m2": 0.901, "spacing_between_outer_planes_A": 2.202}, "largest_force_eV_per_A": 0.039, "structure_from_learned_potential": {"cell_A": [[2.889, 0.0, 0.0], [-1.445, 17.515, 0.0], [0.0, 0.0, 33.199]], "symbols": ["Mo", "N", "Si", "N", "N", "Si", "N", "Mo", "N", "Si", "N", "N", "Si", "N", "Mo", "N", "Si", "N", "N", "Si", "N", "Mo", "N", "Si", "N", "N", "Si", "N", "Mo", "N", "Si", "N", "N", "Si", "N", "Mo", "N", "Si", "N", "N", "Si", "N", "Mo", "N", "Si", "N", "N", "Si", "N", "Cr", "Cr", "Cr", "Cr", "Cr", "Cr", "Cr", "Cr", "Cr", "Cr", "Cr", "Cr", "Cr", "Cr", "Cr", "Cr", "Cr", "Cr", "Cr", "Cr", "Cr", "Cr", "Cr", "Cr", "Cr", "Cr", "Cr", "Cr", "Cr", "Cr", "Cr", "Cr", "Cr", "Cr", "Cr", "Cr", "Cr", "Cr", "Cr", "Cr", "Cr", "Cr", "Cr", "Cr", "Cr", "Cr", "Cr", "Cr", "Cr", "Cr", "Cr", "Cr", "Cr", "Cr"], "positions_A": [[0.682, 12.702, 22.702], [0.673, 14.372, 23.962], [0.688, 14.372, 25.698], [2.133, 13.538, 26.199], [0.654, 14.378, 21.442], [0.615, 14.364, 19.75], [2.049, 13.538, 19.241], [2.113, 15.208, 22.707], [2.126, 16.879, 23.956], [2.14, 16.876, 25.693], [3.584, 16.042, 26.197], [2.11, 16.883, 21.422], [2.112, 16.857, 19.739], [3.535, 16.023, 19.202], [0.684, 17.71, 22.698], [0.708, 19.379, 23.947], [0.712, 19.379, 25.686], [2.155, 18.546, 26.191], [0.708, 19.362, 21.405], [0.75, 19.365, 19.719], [2.178, 18.525, 19.134], [2.164, 20.208, 22.688], [2.18, 21.878, 23.946], [2.169, 21.88, 25.684], [3.614, 21.047, 26.187], [2.199, 21.876, 21.426], [2.253, 21.872, 19.734], [3.702, 21.041, 19.209], [0.748, 22.714, 22.691], [0.741, 24.384, 23.947], [0.724, 24.382, 25.684], [2.17, 23.548, 26.186], [0.764, 24.4, 21.416], [0.789, 24.374, 19.724], [2.254, 23.536, 19.224], [2.189, 25.219, 22.693], [2.165, 26.885, 23.95], [2.155, 26.884, 25.688], [3.602, 26.049, 26.189], [2.173, 26.884, 21.41], [2.148, 26.88, 19.729], [3.614, 26.049, 19.142], [0.714, 27.717, 22.695], [0.691, 29.383, 23.956], [0.694, 29.385, 25.694], [2.141, 28.551, 26.195], [0.683, 29.378, 21.424], [0.638, 29.384, 19.733], [2.09, 28.554, 19.173], [1.257, 1.948, 16.956], [0.096, 0.004, 16.947], [1.131, 5.855, 17.071], [-0.313, 3.875, 17.05], [1.533, 9.727, 16.958], [-0.185, 7.786, 16.971], [1.77, 13.618, 17.078], [0.266, 11.665, 17.005], [0.272, 15.594, 17.039], [0.0, 1.946, 15.044], [1.445, 0.0, 15.044], [0.0, 5.838, 15.044], [1.445, 3.892, 15.044], [0.0, 9.731, 15.044], [1.445, 7.785, 15.044], [0.0, 13.623, 15.044], [1.445, 11.677, 15.044], [1.445, 15.569, 15.044], [1.445, 1.946, 13.001], [0.0, 0.0, 13.001], [1.445, 5.838, 13.001], [0.0, 3.892, 13.001], [1.445, 9.731, 13.001], [0.0, 7.785, 13.001], [1.445, 13.623, 13.001], [0.0, 11.677, 13.001], [0.0, 15.569, 13.001], [0.0, 1.946, 10.973], [1.445, 0.0, 10.973], [0.0, 5.838, 10.973], [1.445, 3.892, 10.973], [0.0, 9.731, 10.973], [1.445, 7.785, 10.973], [0.0, 13.623, 10.973], [1.445, 11.677, 10.973], [1.445, 15.569, 10.973], [1.445, 1.946, 8.942], [0.0, 0.0, 8.942], [1.445, 5.838, 8.942], [0.0, 3.892, 8.942], [1.445, 9.731, 8.942], [0.0, 7.785, 8.942], [1.445, 13.623, 8.942], [0.0, 11.677, 8.942], [0.0, 15.569, 8.942], [0.0, 1.946, 7.0], [1.445, 0.0, 7.0], [0.0, 5.838, 7.0], [1.445, 3.892, 7.0], [0.0, 9.731, 7.0], [1.445, 7.785, 7.0], [0.0, 13.623, 7.0], [1.445, 11.677, 7.0], [1.445, 15.569, 7.0]]}, "structure_after_dft": {"cell_A": [[2.889, 0.0, 0.0], [-1.445, 17.515, 0.0], [0.0, 0.0, 33.199]], "symbols": ["Mo", "N", "Si", "N", "N", "Si", "N", "Mo", "N", "Si", "N", "N", "Si", "N", "Mo", "N", "Si", "N", "N", "Si", "N", "Mo", "N", "Si", "N", "N", "Si", "N", "Mo", "N", "Si", "N", "N", "Si", "N", "Mo", "N", "Si", "N", "N", "Si", "N", "Mo", "N", "Si", "N", "N", "Si", "N", "Cr", "Cr", "Cr", "Cr", "Cr", "Cr", "Cr", "Cr", "Cr", "Cr", "Cr", "Cr", "Cr", "Cr", "Cr", "Cr", "Cr", "Cr", "Cr", "Cr", "Cr", "Cr", "Cr", "Cr", "Cr", "Cr", "Cr", "Cr", "Cr", "Cr", "Cr", "Cr", "Cr", "Cr", "Cr", "Cr", "Cr", "Cr", "Cr", "Cr", "Cr", "Cr", "Cr", "Cr", "Cr", "Cr", "Cr", "Cr", "Cr", "Cr", "Cr", "Cr", "Cr", "Cr"], "positions_A": [[0.667, 12.692, 22.697], [0.662, 14.359, 23.939], [0.68, 14.36, 25.673], [2.124, 13.525, 26.17], [0.642, 14.359, 21.451], [0.593, 14.351, 19.713], [2.026, 13.514, 19.274], [2.102, 15.192, 22.695], [2.119, 16.863, 23.936], [2.134, 16.863, 25.67], [3.577, 16.029, 26.167], [2.107, 16.868, 21.445], [2.102, 16.848, 19.724], [3.525, 16.017, 19.246], [0.678, 17.695, 22.694], [0.706, 19.366, 23.928], [0.706, 19.366, 25.663], [2.149, 18.532, 26.161], [0.709, 19.352, 21.434], [0.754, 19.35, 19.718], [2.187, 18.517, 19.168], [2.16, 20.198, 22.683], [2.178, 21.866, 23.924], [2.163, 21.867, 25.659], [3.606, 21.033, 26.157], [2.197, 21.862, 21.438], [2.261, 21.858, 19.703], [3.712, 21.015, 19.243], [0.742, 22.701, 22.68], [0.735, 24.366, 23.927], [0.715, 24.367, 25.662], [2.161, 23.533, 26.157], [0.754, 24.382, 21.432], [0.787, 24.368, 19.693], [2.25, 23.526, 19.267], [2.18, 25.202, 22.688], [2.154, 26.869, 23.937], [2.145, 26.869, 25.672], [3.591, 26.033, 26.165], [2.158, 26.874, 21.448], [2.134, 26.871, 19.74], [3.598, 26.052, 19.192], [0.701, 27.706, 22.7], [0.676, 29.373, 23.94], [0.684, 29.372, 25.675], [2.13, 28.537, 26.17], [0.664, 29.366, 21.451], [0.609, 29.368, 19.725], [2.054, 28.536, 19.216], [1.281, 1.921, 16.952], [0.1, 0.006, 16.939], [1.154, 5.836, 17.121], [-0.293, 3.868, 17.083], [1.502, 9.714, 16.913], [-0.209, 7.788, 17.005], [1.736, 13.607, 17.119], [0.236, 11.639, 17.03], [0.254, 15.586, 17.084], [0.0, 1.946, 15.061], [1.445, 0.0, 15.061], [0.0, 5.838, 15.061], [1.445, 3.892, 15.061], [0.0, 9.731, 15.061], [1.445, 7.785, 15.061], [0.0, 13.623, 15.061], [1.445, 11.677, 15.061], [1.445, 15.569, 15.061], [1.445, 1.946, 13.045], [0.0, 0.0, 13.045], [1.445, 5.838, 13.045], [0.0, 3.892, 13.045], [1.445, 9.731, 13.045], [0.0, 7.785, 13.045], [1.445, 13.623, 13.045], [0.0, 11.677, 13.045], [0.0, 15.569, 13.045], [0.0, 1.946, 11.033], [1.445, 0.0, 11.033], [0.0, 5.838, 11.033], [1.445, 3.892, 11.033], [0.0, 9.731, 11.033], [1.445, 7.785, 11.033], [0.0, 13.623, 11.033], [1.445, 11.677, 11.033], [1.445, 15.569, 11.033], [1.445, 1.946, 9.016], [0.0, 0.0, 9.016], [1.445, 5.838, 9.016], [0.0, 3.892, 9.016], [1.445, 9.731, 9.016], [0.0, 7.785, 9.016], [1.445, 13.623, 9.016], [0.0, 11.677, 9.016], [0.0, 15.569, 9.016], [0.0, 1.946, 7.077], [1.445, 0.0, 7.077], [0.0, 5.838, 7.077], [1.445, 3.892, 7.077], [0.0, 9.731, 7.077], [1.445, 7.785, 7.077], [0.0, 13.623, 7.077], [1.445, 11.677, 7.077], [1.445, 15.569, 7.077]]}}], "notes_on_the_results": {"notes": ["in the slab's own method the sheet's conduction edge lies at −0.06 eV from the Fermi level, so with 0.1 eV of smearing electrons enter that band and hold the Fermi level there; the electron barrier uses HSE06's edge with its spin–orbit shift, which lies at +0.07 eV from that one", "some of the sheet's atoms lie about a bond's length from the contact's, so mixed states may lie in its gap"]}, "run_times": ["starting structure from the learned potential PET-MAD, 2 runs (94 to 103 atoms): 128 to 129 s each on 16 vCPUs (AMD EPYC).", "r²SCAN+rVV10 relaxation in our DFT code (94 atoms): 937 s on 16 vCPUs (AMD EPYC).", "r²SCAN+rVV10 single point in our DFT code, 2 runs (94 to 103 atoms): 119 to 241 s each on 60 vCPUs (AMD EPYC, Intel Xeon).", "r²SCAN+rVV10 single points on the whole and its two parts in our DFT code (94 atoms): 377 s on 16 vCPUs (AMD EPYC).", "r²SCAN+rVV10 relaxation in our DFT code (103 atoms): 664 s on 60 vCPUs (AMD EPYC).", "r²SCAN+rVV10 single points on the whole and its two parts in our DFT code (103 atoms): 305 s on 60 vCPUs (AMD EPYC)."]}